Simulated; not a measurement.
{"formula": "ZnMn2Se4", "space_group": "Fd-3m", "property": "orbital make-up of the electronic states", "method": {"name": "r²SCAN, with Löwdin's projections of the states", "program": "our DFT code", "known_error": "In our tests on 61 crystals, our DFT code and VASP agreed within 0.05 eV on a centre and 1 point on a share nine times in ten, but another choice of orbitals often changes a share by 10 to 60% of itself, and typically moves a centre by 0.1 eV, or by 0.3 for an early metal's d and 0.7 for a metal's p."}, "notes": ["Our DFT code projects the states on free atoms' orbitals, made orthogonal by Löwdin's method, and our own script averages over energy, so counts and shares are approximate.", "A shell's centre is the mean energy of the middle 80% of its filled states, over all its element's atoms, and its marks are the means around their 10% and 90% points. Its count includes its share of the bonds, so a formally empty shell has one too.", "In our tests against measurement (in arXiv:1505.05245 and arXiv:2007.11150), r²SCAN put the d states of Zn and Cd 1.6 to 3.2 eV too high.", "Energies are from the Fermi level, and states are counted down to −12 eV, or −17 for Zn 3d and Se 4p. A shell may have gaps between its marks, so its centre is a mean and needn't be a level. Weight in a distant band can pull a mark far out, and the centre too.", "Densities of states are of both spins, and are converged to about 5%, except beside narrow peaks and in dips. Those at the Fermi level are averaged over about 0.1 eV, so beside a steep edge they take in its tail.", "The rest of the states lies in shells that aren't named, such as most elements' outer s, or in no orbital, as between the atoms. Most metals' empty p shells aren't projected on, so their neighbours' counts and shares take in part of that weight.", "These states are calculated without spin–orbit coupling, which would split Se 4p.", "The remaining notes are on the crystal's structure and ground state.", "Without a U, r²SCAN can turn an insulating sulfide or selenide with moments into a metal, as r²SCAN did GaV₄S₈ in our tests, though most such metals had no gap in HSE06 either.", "r²SCAN can give a metal moments that are too large, or that the real one lacks, and can choose the wrong order."], "caution": "The crystal's structure or ground state is in some doubt; see the notes after the results.", "values": {"filled_shells": {"Zn 3d": {"electrons_per_atom": 10.0, "centre_eV": -7.21, "lower_mark_eV": -7.3, "upper_mark_eV": -6.8}, "Mn 3d": {"electrons_per_atom": 5.3, "centre_eV": -3.52, "lower_mark_eV": -4.7, "upper_mark_eV": -1.8}, "Se 4p": {"electrons_per_atom": 4.9, "centre_eV": -3.15, "lower_mark_eV": -5.5, "upper_mark_eV": -1.1}}, "states_at_the_fermi_level_per_eV_per_atom": 0.39, "mean_states_per_eV_per_atom_in_ranges_from_the_fermi_level": {"−1.5 to 0 eV": 0.37, "−0.3 to 0 eV": 0.34, "0 to 0.3 eV": 0.35, "0 to 1.5 eV": 0.29}, "shares_at_the_fermi_level_percent": {"Se 4p": 68, "Mn 3d": 27, "Zn 3d": 1, "the rest": 5}, "states_at_the_fermi_level_per_eV_per_atom_of_its_element": {"Zn 3d": 0.015, "Mn 3d": 0.36, "Se 4p": 0.46}}, "structure": {"origin_choice": 2, "cell": {"a": 10.656}, "sites": [["Zn", "8a", 0.125, 0.125, 0.125], ["Mn", "16d", 0.5, 0.5, 0.5], ["Se", "32e", 0.2578, 0.2578, 0.2578]], "relaxed_in": "r²SCAN", "starting_structure": "a calculated one from the Materials Project"}, "ground_state": {"method": "r²SCAN", "program": "our DFT code", "energy_above_hull_meV_per_atom": 33, "magnetic_order": "ferromagnetic"}, "notes_on_the_results": {"notes": ["Within 1.5 eV of the Fermi level the density of states, per eV and atom and averaged over about 0.1 eV, is highest (0.50) at the upper end of that range. Within 1.5 eV of the Fermi level it is lowest (0.054) at +0.95 eV.", "The remaining notes are on the crystal's structure and ground state.", "The Mn ions lie on a symmetry axis and, by a rough count from the net moment, may have their d level partly filled, and no run started from a Jahn–Teller distortion that alternates from ion to ion. So r²SCAN could have missed a gap that needs such a distortion, or an order of the orbitals or charges."]}, "run_times": {"this_property": ["Our DFT code, r²SCAN single point with density of states (14 atoms, 6×6×6 k-mesh, 11×11×11 k-mesh for the density of states, spin-polarised): 46 s on 16 vCPUs (AMD EPYC)."]}}